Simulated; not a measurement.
{"formula": "La2Pd6Si", "space_group": "Immm", "property": "optical response and colour of a metal", "method": {"name": "r²SCAN", "program": "dft", "known_error": "In our tests on 21 metals, its reflectance near 633 nm missed the measured one by 4 percentage points in the median, but by 19 to 28 in copper, TiN and AuAl₂, and in an earlier test by 38 in VN."}, "notes": ["The spectrum is that of independent particles, without local fields or spin–orbit coupling. The free electrons' damping isn't calculated, but taken as 0.1 eV. The transitions between bands are smeared by 0.1 eV, and their lifetimes, which would smooth peaks and dips, are left out.", "A reflectance is a flat surface's at normal incidence, and the colour is that of its mirror reflection in daylight. They and ε are means over polarisations. The film is free-standing and has that mean ε, and the sunlight is AM1.5G. The sphere is far smaller than the wavelength, and a value for a range is a mean over photon energy. The dip is the lowest clear local minimum from 390 to 750 nm, and its place is only rough.", "r²SCAN misplaces the f levels of La, so the transitions from or to them are unreliable.", "The lowest plasmon is taken as the first energy at which ε₁ rises through zero with an ε₂ under 2, or under 5 if that zero is sharp. The strongest peak of energy loss can lie far higher. Over 8 eV ε₁ often grazes zero, so the plasmon can be many eV wide, and another zero could have counted. Its energy hasn't been tested against measurement."], "structure": {"cell": {"a": 5.931, "b": 6.48, "c": 8.818}, "sites": [["La", "4i", 0, 0, 0.2389], ["Pd", "4j", 0.5, 0, 0.2718], ["Pd", "8n", 0.2398, 0.2825, 0], ["Si", "2b", 0, 0.5, 0.5]], "relaxed_in": "r²SCAN", "starting_structure": "a calculated one from the Alexandria database"}, "values": {"unscreened_plasma_energy_of_free_electrons_eV": 2.63, "least_unscreened_plasma_energy_over_polarisations_eV": 2.37, "polarisation_of_plasmon_and_onset": "along a", "lowest_plasmon_eV": 11.34, "interband_onset_eV": null, "reflectance_percent": {"450 nm": 44, "550 nm": 47, "633 nm": 50, "650 nm": 51}, "permittivity_at_633_nm": {"ε1": 1.2, "ε2": 16}, "dip_in_reflectance": {"wavelength_nm": 480, "reflectance_percent": 43}, "interband_ε2": {"0.5 eV": 67, "0.75 eV": 55, "1 eV": 30, "1.25 eV": 24, "1.5 eV": 24, "2 eV": 16, "3 eV": 14, "5 eV": 7.5}, "colour_CIELAB": {"L*": 74, "a*": 2, "b*": 4, "C*": 4}, "sunlight_absorbed_by_an_opaque_piece_percent": 47, "daylight_through_a_10_nm_film_percent": 30, "width_of_hyperbolic_range_eV": 0.0, "absorption_of_a_small_sphere_in_water_um2_per_um3": {"400 to 700 nm": 16, "700 to 1350 nm": 5.7}, "mean_interband_ε2_from_800_to_2500_nm": 38}, "ground_state": {"method": "r²SCAN", "program": "dft", "energy_above_hull_meV_per_atom": 15, "magnetic_order": "none"}, "notes_on_the_results": {"notes": ["The free electrons' plasma energy is 2.63 eV (2.9 along a, 2.6 along b and 2.4 along c). The plasmon is given for light polarised along a, where the crystal conducts best. That polarisation's ε₁ first rises through zero at 0.43 eV, but with an ε₂ of 59 that is too damped to count as a plasmon. The lowest zero that is sharp, or has little loss, is the plasmon at 11.34 eV.", "Up to 8 eV, the mean ε₂ of the transitions between bands has a local peak of 70 at 0.6 eV. For light polarised along a, the ε₂ of the transitions between bands is already over 1 at 0.3 eV, the lowest energy that is looked at, so no onset is given. A clear window, in which it stays under 1 just above the plasmon, is looked for only where the plasmon lies under 5 eV.", "At 633 nm, by axis, ε is 8.4 + 14i along a, −4.7 + 16i along b and 0.05 + 18i along c. Depending on the polarisation, it reflects 42% along a, 56% along b and 52% along c, a contrast of 14 points.", "The absorption of a small sphere of it in water has no strong, clear peak between 0.5 and 5 eV, but rises to 68 μm² per μm³ by 5 eV. The sphere's plasmon needs ε₁ near −3.5 and a small ε₂.", "From 1.35 eV to 2.48 eV, ε₁ is negative for one polarisation and positive for another, and that is the widest of several such stretches. But to count as hyperbolic it has to be larger in size than ε₂ in both, and no such range is 0.05 eV wide. Within that stretch it comes nearest at 1.76 eV, where ε is 5.2 + 15i along a, −7.0 + 20i along b and 1.8 + 20i along c.", "The remaining notes are on the crystal's structure and ground state.", "The crystal lies 15 meV per atom above another structure of this formula, one built by analogy with a form of La₂Pd₆Be, in space group R-3m."]}, "run_times": {"this_property": ["r²SCAN single point with independent-particle optics (9 atoms, 384 k-points, 104 empty bands, k·p interpolation between the k-points): 26 min on 4 vCPUs (AMD EPYC)."]}}